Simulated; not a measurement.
{"material": "amorphous Dy₀.₉Al₀.₁O₀.₉₁N₀.₃₉ on GaN", "family": "amorphous insulators on GaN and silicon carbide", "design": {"channel": "GaN", "host": "Dy", "guest": "Al", "share": 0.1, "nitrogen": 0.3}, "what": "one periodic stack of amorphous Dy₀.₉Al₀.₁O₀.₉₁N₀.₃₉ and GaN(0001), with two interfaces", "formula": "Al5Dy42Ga120H18N141O48", "method": "Quenched from the melt with the learned potential PET-MAD, and partly relaxed in r²SCAN (our DFT code) with the channel's inner planes held. The barriers use this stack's line-up, HSE06 edges for the channel, and dielectric-dependent PBE0 edges for the vibrating glass. The channel is two mirrored halves, whose backs are capped with hydrogen and face each other across a gap.", "check_against_measurements": {"summary": "Barriers for holes were compared with 18 photoemission values from three groups, mostly of simple oxides on GaN. A change of insulator within one group's values was 0.63 eV off, against 1.03 eV for predicting no change, but among the metal oxides alone it was hardly better than predicting no change. Barriers for electrons failed the same check (1.6 eV off, no better than no change), and oxynitrides, the interface's own dipole and the other properties are unchecked.", "properties": {"barrier for holes": {"bar": "missed, with an error in a change of 0.63 eV, where 0.5 was allowed and predicting no change gives 1.03", "least_change_taken_as_resolved": "0.65 eV"}}, "failed": {"barrier for electrons": "an error in a change of 1.63 eV, against a bar of 0.50 and 1.60 for predicting no change"}}, "known_limit": "Against 12 measured cases on GaN and SiC, ten of this method's conduction edges were within about 0.8 eV, as often high as low. MgO's was about 3 eV too low, and that of an oxide of Al and Ti 1.5 eV too high. So a change in the barrier for electrons between insulators was no better than predicting none. Where our DFT code holds a lanthanide's 4f shell in the core, it uses pslibrary's PAW files with an added f projector. That projector was set by agreement with VASP, so a repeat in VASP isn't wholly independent.", "caveats": ["The learned potential treated Dy as Y. DFT has Dy with its 4f shell in the core, so the edges leave out any 4f levels.", "By our own rule, a cell is partly crystallised if its cations' strongest Bragg peak is over half a perfect crystal's. Glassy ones have 0.15 to 0.4 of it, and some lie between.", "The hybrid's gaps of these glasses can miss those of real films by about 2 eV either way. Silica's is 9.9 eV against a measured 8.9 (Afanas'ev and Stesmans, 2000), and MgO's barriers on GaN are 2.3 eV for holes and 0.1 for electrons, against a measured 1.2 and 2.8 (Supardan and colleagues, 2019)."], "quench_ps": 13.8, "partly_crystallised": false, "strongest_bragg_peak_of_the_cations": 0.333, "barriers_ev": {"electrons": 0.818, "holes": -0.477}, "r2scan_gap_at_one_k_point_ev": 0.041, "largest_force_left_ev_angstrom": 0.249, "structure_from_learned_potential": {"lattice_angstrom": [[9.567, 5.524, 0.0], [-9.567, 5.524, 0.0], [0.0, 0.0, 47.807]], "sites_fractional": [["Ga", 0.9978, 0.4991, 0.578], ["Ga", 0.1665, 0.8417, 0.588], ["Ga", 0.9828, 0.9918, 0.5897], ["Ga", 0.1816, 0.3351, 0.5893], ["Ga", 0.3248, 0.6637, 0.5869], ["Ga", 0.3262, 0.1647, 0.5782], ["Ga", 0.5038, 0.5038, 0.5865], ["Ga", 0.6562, 0.8284, 0.5876], ["Ga", 0.5031, 0.9993, 0.5854], ["Ga", 0.655, 0.3264, 0.5881], ["Ga", 0.8403, 0.667, 0.5888], ["Ga", 0.8397, 0.1773, 0.5881], ["N", 0.1623, 0.6723, 0.5733], ["N", 0.3354, 0.0011, 0.5727], ["N", 0.1544, 0.1578, 0.5732], ["N", 0.337, 0.504, 0.5734], ["N", 0.4913, 0.8278, 0.5728], ["N", 0.4957, 0.3332, 0.5726], ["N", 0.6736, 0.6687, 0.5742], ["N", 0.8236, 0.0021, 0.5744], ["N", 0.6696, 0.1703, 0.5738], ["N", 0.8253, 0.4929, 0.5739], ["N", 0.999, 0.8353, 0.5741], ["N", 0.0117, 0.337, 0.5737], ["Ga", 0.1689, 0.6698, 0.5316], ["Ga", 0.3336, 0.9982, 0.5314], ["Ga", 0.1622, 0.1651, 0.5319], ["Ga", 0.3337, 0.5004, 0.5327], ["Ga", 0.4996, 0.8322, 0.5323], ["Ga", 0.5013, 0.3352, 0.5313], ["Ga", 0.6682, 0.6678, 0.5331], ["Ga", 0.8318, 0.9999, 0.5333], ["Ga", 0.6678, 0.1674, 0.5327], ["Ga", 0.8299, 0.4997, 0.5318], ["Ga", 0.9997, 0.834, 0.5331], ["Ga", 0.0014, 0.331, 0.5319], ["N", 0.0, 0.5, 0.5192], ["N", 0.1667, 0.8333, 0.5192], ["N", 0.0, 0.0, 0.5192], ["N", 0.1667, 0.3333, 0.5192], ["N", 0.3333, 0.6667, 0.5192], ["N", 0.3333, 0.1667, 0.5192], ["N", 0.5, 0.5, 0.5192], ["N", 0.6667, 0.8333, 0.5192], ["N", 0.5, 0.0, 0.5192], ["N", 0.6667, 0.3333, 0.5192], ["N", 0.8333, 0.6667, 0.5192], ["N", 0.8333, 0.1667, 0.5192], ["Ga", 0.0, 0.5, 0.4782], ["Ga", 0.1667, 0.8333, 0.4782], ["Ga", 0.0, 0.0, 0.4782], ["Ga", 0.1667, 0.3333, 0.4782], ["Ga", 0.3333, 0.6667, 0.4782], ["Ga", 0.3333, 0.1667, 0.4782], ["Ga", 0.5, 0.5, 0.4782], ["Ga", 0.6667, 0.8333, 0.4782], ["Ga", 0.5, 0.0, 0.4782], ["Ga", 0.6667, 0.3333, 0.4782], ["Ga", 0.8333, 0.6667, 0.4782], ["Ga", 0.8333, 0.1667, 0.4782], ["N", 0.1667, 0.6667, 0.4649], ["N", 0.3333, 1.0, 0.4649], ["N", 0.1667, 0.1667, 0.4649], ["N", 0.3333, 0.5, 0.4649], ["N", 0.5, 0.8333, 0.4649], ["N", 0.5, 0.3333, 0.4649], ["N", 0.6667, 0.6667, 0.4649], ["N", 0.8333, 1.0, 0.4649], ["N", 0.6667, 0.1667, 0.4649], ["N", 0.8333, 0.5, 0.4649], ["N", 0.0, 0.8333, 0.4649], ["N", 1.0, 0.3333, 0.4649], ["Ga", 0.1667, 0.6667, 0.4239], ["Ga", 0.3333, 1.0, 0.4239], ["Ga", 0.1667, 0.1667, 0.4239], ["Ga", 0.3333, 0.5, 0.4239], ["Ga", 0.5, 0.8333, 0.4239], ["Ga", 0.5, 0.3333, 0.4239], ["Ga", 0.6667, 0.6667, 0.4239], ["Ga", 0.8333, 1.0, 0.4239], ["Ga", 0.6667, 0.1667, 0.4239], ["Ga", 0.8333, 0.5, 0.4239], ["Ga", 0.0, 0.8333, 0.4239], ["Ga", 1.0, 0.3333, 0.4239], ["N", 0.0, 0.5, 0.4105], ["N", 0.1667, 0.8333, 0.4105], ["N", 0.0, 0.0, 0.4105], ["N", 0.1667, 0.3333, 0.4105], ["N", 0.3333, 0.6667, 0.4105], ["N", 0.3333, 0.1667, 0.4105], ["N", 0.5, 0.5, 0.4105], ["N", 0.6667, 0.8333, 0.4105], ["N", 0.5, 0.0, 0.4105], ["N", 0.6667, 0.3333, 0.4105], ["N", 0.8333, 0.6667, 0.4105], ["N", 0.8333, 0.1667, 0.4105], ["Ga", 0.0, 0.5, 0.3696], ["Ga", 0.1667, 0.8333, 0.3696], ["Ga", 0.0, 0.0, 0.3696], ["Ga", 0.1667, 0.3333, 0.3696], ["Ga", 0.3333, 0.6667, 0.3696], ["Ga", 0.3333, 0.1667, 0.3696], ["Ga", 0.5, 0.5, 0.3696], ["Ga", 0.6667, 0.8333, 0.3696], ["Ga", 0.5, 0.0, 0.3696], ["Ga", 0.6667, 0.3333, 0.3696], ["Ga", 0.8333, 0.6667, 0.3696], ["Ga", 0.8333, 0.1667, 0.3696], ["N", 0.1667, 0.6667, 0.3562], ["N", 0.3333, 1.0, 0.3562], ["N", 0.1667, 0.1667, 0.3562], ["N", 0.3333, 0.5, 0.3562], ["N", 0.5, 0.8333, 0.3562], ["N", 0.5, 0.3333, 0.3562], ["N", 0.6667, 0.6667, 0.3562], ["N", 0.8333, 1.0, 0.3562], ["N", 0.6667, 0.1667, 0.3562], ["N", 0.8333, 0.5, 0.3562], ["N", 0.0, 0.8333, 0.3562], ["N", 1.0, 0.3333, 0.3562], ["H", 0.3333, 1.0, 0.3349], ["H", 0.1667, 0.1667, 0.3349], ["H", 0.3333, 0.5, 0.3349], ["H", 0.5, 0.8333, 0.3349], ["H", 0.6667, 0.6667, 0.3349], ["H", 0.6667, 0.1667, 0.3349], ["H", 0.8333, 0.5, 0.3349], ["H", 0.0, 0.8333, 0.3349], ["H", 1.0, 0.3333, 0.3349], ["Ga", 0.9959, 0.4904, 0.9978], ["Ga", 0.1714, 0.8352, 0.0007], ["Ga", 0.0085, 0.0039, 0.9978], ["Ga", 0.1714, 0.3323, 0.0088], ["Ga", 0.3322, 0.6631, 0.9947], ["Ga", 0.337, 0.1686, 0.0023], ["Ga", 0.5064, 0.5051, 0.0074], ["Ga", 0.6687, 0.8424, 0.9989], ["Ga", 0.499, 0.9954, 0.0004], ["Ga", 0.6665, 0.3373, 0.9963], ["Ga", 0.8461, 0.6725, 0.9956], ["Ga", 0.8381, 0.1651, 0.0092], ["N", 0.1651, 0.6611, 0.0109], ["N", 0.3378, 0.0012, 0.0143], ["N", 0.1697, 0.1659, 0.0147], ["N", 0.3367, 0.5026, 0.0138], ["N", 0.4967, 0.8281, 0.0126], ["N", 0.5047, 0.3366, 0.0141], ["N", 0.6752, 0.6743, 0.0108], ["N", 0.8392, 0.9985, 0.0142], ["N", 0.6694, 0.1674, 0.0117], ["N", 0.8342, 0.5, 0.0117], ["N", 0.0053, 0.8373, 0.0129], ["N", 0.0048, 0.3336, 0.0154], ["Ga", 0.1666, 0.6659, 0.0531], ["Ga", 0.3333, 0.9989, 0.055], ["Ga", 0.1662, 0.1636, 0.0558], ["Ga", 0.3346, 0.5031, 0.056], ["Ga", 0.499, 0.832, 0.0537], ["Ga", 0.501, 0.3324, 0.0554], ["Ga", 0.6712, 0.6702, 0.0543], ["Ga", 0.8343, 0.9972, 0.0555], ["Ga", 0.6643, 0.167, 0.0549], ["Ga", 0.8335, 0.5007, 0.053], ["Ga", 0.0006, 0.8333, 0.0538], ["Ga", 0.0007, 0.3358, 0.0569], ["N", 0.0, 0.5, 0.0677], ["N", 0.1667, 0.8333, 0.0677], ["N", 0.0, 0.0, 0.0677], ["N", 0.1667, 0.3333, 0.0677], ["N", 0.3333, 0.6667, 0.0677], ["N", 0.3333, 0.1667, 0.0677], ["N", 0.5, 0.5, 0.0677], ["N", 0.6667, 0.8333, 0.0677], ["N", 0.5, 0.0, 0.0677], ["N", 0.6667, 0.3333, 0.0677], ["N", 0.8333, 0.6667, 0.0677], ["N", 0.8333, 0.1667, 0.0677], ["Ga", 0.0, 0.5, 0.1087], ["Ga", 0.1667, 0.8333, 0.1087], ["Ga", 0.0, 0.0, 0.1087], ["Ga", 0.1667, 0.3333, 0.1087], ["Ga", 0.3333, 0.6667, 0.1087], ["Ga", 0.3333, 0.1667, 0.1087], ["Ga", 0.5, 0.5, 0.1087], ["Ga", 0.6667, 0.8333, 0.1087], ["Ga", 0.5, 0.0, 0.1087], ["Ga", 0.6667, 0.3333, 0.1087], ["Ga", 0.8333, 0.6667, 0.1087], ["Ga", 0.8333, 0.1667, 0.1087], ["N", 0.1667, 0.6667, 0.122], ["N", 0.3333, 1.0, 0.122], ["N", 0.1667, 0.1667, 0.122], ["N", 0.3333, 0.5, 0.122], ["N", 0.5, 0.8333, 0.122], ["N", 0.5, 0.3333, 0.122], ["N", 0.6667, 0.6667, 0.122], ["N", 0.8333, 1.0, 0.122], ["N", 0.6667, 0.1667, 0.122], ["N", 0.8333, 0.5, 0.122], ["N", 0.0, 0.8333, 0.122], ["N", 1.0, 0.3333, 0.122], ["Ga", 0.1667, 0.6667, 0.163], ["Ga", 0.3333, 1.0, 0.163], ["Ga", 0.1667, 0.1667, 0.163], ["Ga", 0.3333, 0.5, 0.163], ["Ga", 0.5, 0.8333, 0.163], ["Ga", 0.5, 0.3333, 0.163], ["Ga", 0.6667, 0.6667, 0.163], ["Ga", 0.8333, 1.0, 0.163], ["Ga", 0.6667, 0.1667, 0.163], ["Ga", 0.8333, 0.5, 0.163], ["Ga", 0.0, 0.8333, 0.163], ["Ga", 1.0, 0.3333, 0.163], ["N", 0.0, 0.5, 0.1764], ["N", 0.1667, 0.8333, 0.1764], ["N", 0.0, 0.0, 0.1764], ["N", 0.1667, 0.3333, 0.1764], ["N", 0.3333, 0.6667, 0.1764], ["N", 0.3333, 0.1667, 0.1764], ["N", 0.5, 0.5, 0.1764], ["N", 0.6667, 0.8333, 0.1764], ["N", 0.5, 0.0, 0.1764], ["N", 0.6667, 0.3333, 0.1764], ["N", 0.8333, 0.6667, 0.1764], ["N", 0.8333, 0.1667, 0.1764], ["Ga", 0.0, 0.5, 0.2173], ["Ga", 0.1667, 0.8333, 0.2173], ["Ga", 0.0, 0.0, 0.2173], ["Ga", 0.1667, 0.3333, 0.2173], ["Ga", 0.3333, 0.6667, 0.2173], ["Ga", 0.3333, 0.1667, 0.2173], ["Ga", 0.5, 0.5, 0.2173], ["Ga", 0.6667, 0.8333, 0.2173], ["Ga", 0.5, 0.0, 0.2173], ["Ga", 0.6667, 0.3333, 0.2173], ["Ga", 0.8333, 0.6667, 0.2173], ["Ga", 0.8333, 0.1667, 0.2173], ["N", 0.1667, 0.6667, 0.2307], ["N", 0.3333, 1.0, 0.2307], ["N", 0.1667, 0.1667, 0.2307], ["N", 0.3333, 0.5, 0.2307], ["N", 0.5, 0.8333, 0.2307], ["N", 0.5, 0.3333, 0.2307], ["N", 0.6667, 0.6667, 0.2307], ["N", 0.8333, 1.0, 0.2307], ["N", 0.6667, 0.1667, 0.2307], ["N", 0.8333, 0.5, 0.2307], ["N", 0.0, 0.8333, 0.2307], ["N", 1.0, 0.3333, 0.2307], ["H", 0.3333, 1.0, 0.252], ["H", 0.1667, 0.1667, 0.252], ["H", 0.3333, 0.5, 0.252], ["H", 0.5, 0.8333, 0.252], ["H", 0.6667, 0.6667, 0.252], ["H", 0.6667, 0.1667, 0.252], ["H", 0.8333, 0.5, 0.252], ["H", 0.0, 0.8333, 0.252], ["H", 1.0, 0.3333, 0.252], ["O", 0.8423, 0.2531, 0.849], ["O", 0.2611, 0.3377, 0.923], ["O", 0.6518, 0.8045, 0.7313], ["Dy", 0.8468, 0.9158, 0.7065], ["Al", 0.8157, 0.9175, 0.8165], ["Dy", 0.7147, 0.3456, 0.8718], ["N", 0.9995, 0.8409, 0.7055], ["N", 0.8113, 0.4126, 0.676], ["Dy", 0.3249, 0.093, 0.8395], ["O", 0.1668, 0.1218, 0.672], ["N", 0.7435, 0.7438, 0.8], ["N", 0.3718, 0.7014, 0.7993], ["Dy", 0.3899, 0.5549, 0.6497], ["Dy", 0.5872, 0.7892, 0.7775], ["N", 0.7656, 0.5575, 0.8461], ["N", 0.9932, 0.9878, 0.8006], ["O", 0.3265, 0.1593, 0.7231], ["Dy", 0.9477, 0.8052, 0.7664], ["Dy", 0.9779, 0.4472, 0.8265], ["N", 0.3314, 0.6303, 0.9563], ["O", 0.1001, 0.3537, 0.8067], ["Dy", 0.1452, 0.1111, 0.9096], ["O", 0.1728, 0.5633, 0.8559], ["N", 0.9011, 0.5704, 0.8575], ["Dy", 0.5609, 0.549, 0.7291], ["O", 0.4125, 0.7257, 0.6801], ["O", 0.0686, 0.6322, 0.9233], ["Al", 0.3523, 0.027, 0.9487], ["Al", 0.7583, 0.8803, 0.6461], ["Dy", 0.6661, 0.1633, 0.6496], ["O", 0.8743, 0.2447, 0.626], ["O", 0.7726, 0.0144, 0.6716], ["O", 0.9842, 0.4791, 0.7325], ["Dy", 0.4636, 0.3216, 0.9312], ["N", 0.6487, 0.3223, 0.9573], ["O", 0.6846, 0.8993, 0.9616], ["Dy", 0.6312, 0.129, 0.8143], ["Dy", 0.3467, 0.8458, 0.6504], ["Dy", 0.0165, 0.4876, 0.6508], ["N", 0.4608, 0.0437, 0.6808], ["O", 0.9639, 0.4083, 0.9617], ["O", 0.0164, 0.0297, 0.9604], ["Dy", 0.2516, 0.3554, 0.8432], ["Dy", 0.9927, 0.1572, 0.7789], ["Al", 0.0547, 0.7739, 0.94], ["N", 0.3717, 0.3162, 0.8123], ["N", 0.5353, 0.1261, 0.8572], ["N", 0.4136, 0.0508, 0.7982], ["O", 0.2024, 0.8701, 0.9612], ["Dy", 0.9534, 0.7667, 0.8298], ["N", 0.9336, 0.9675, 0.6283], ["O", 0.3388, 0.1648, 0.9643], ["O", 0.6096, 0.3042, 0.6265], ["Dy", 0.6906, 0.5144, 0.652], ["Dy", 0.3655, 0.2464, 0.648], ["O", 0.1214, 0.688, 0.6766], ["O", 0.4711, 0.5668, 0.8508], ["Dy", 0.539, 0.9351, 0.712], ["O", 0.3693, 0.8311, 0.8864], ["N", 0.6882, 0.1863, 0.7297], ["O", 0.7832, 0.894, 0.8533], ["O", 0.5149, 0.9981, 0.6234], ["Dy", 0.7144, 0.1682, 0.9443], ["Dy", 0.3849, 0.7108, 0.8457], ["O", 0.7892, 0.5998, 0.7402], ["Dy", 0.2078, 0.265, 0.7128], ["Dy", 0.5948, 0.5135, 0.8116], ["Dy", 0.1561, 0.4682, 0.935], ["Dy", 0.034, 0.1884, 0.6491], ["O", 0.5114, 0.5634, 0.7722], ["O", 0.4902, 0.9971, 0.9605], ["O", 0.735, 0.0061, 0.7993], ["O", 0.1733, 0.9413, 0.7587], ["Dy", 0.2724, 0.833, 0.7812], ["Dy", 0.7637, 0.3896, 0.7575], ["Dy", 0.3458, 0.1784, 0.7713], ["O", 0.2764, 0.6383, 0.6252], ["O", 0.0218, 0.6959, 0.7935], ["O", 0.6476, 0.4653, 0.9034], ["Dy", 0.6575, 0.6425, 0.8773], ["N", 0.2322, 0.3226, 0.6265], ["N", 0.0997, 0.3874, 0.6793], ["O", 0.8099, 0.3072, 0.9087], ["O", 0.6152, 0.0246, 0.9079], ["O", 0.9282, 0.0704, 0.9083], ["O", 0.3258, 0.4929, 0.729], ["O", 0.0432, 0.8651, 0.9106], ["O", 0.1676, 0.8711, 0.8468], ["Dy", 0.8965, 0.2793, 0.709], ["O", 0.1913, 0.8802, 0.6261], ["O", 0.2068, 0.1752, 0.866], ["N", 0.4848, 0.4073, 0.6821], ["O", 0.77, 0.7543, 0.6684], ["O", 0.8837, 0.6474, 0.6262], ["Dy", 0.9265, 0.6094, 0.7063], ["O", 0.7728, 0.3475, 0.8004], ["Dy", 0.2919, 0.4728, 0.7778], ["Dy", 0.2355, 0.6103, 0.71], ["Dy", 0.5409, 0.2465, 0.7073], ["Dy", 0.5001, 0.8121, 0.9322], ["O", 0.1964, 0.2575, 0.7599], ["Dy", 0.794, 0.0739, 0.8782], ["Dy", 0.0158, 0.8496, 0.6533], ["O", 0.5222, 0.4988, 0.6247], ["O", 0.9665, 0.1306, 0.726], ["Dy", 0.229, 0.9392, 0.7149], ["O", 0.6445, 0.7655, 0.91], ["O", 0.5524, 0.3537, 0.7498], ["N", 0.3346, 0.8178, 0.7343], ["Al", 0.4669, 0.0239, 0.8902], ["Dy", 0.829, 0.491, 0.9338], ["N", 0.8797, 0.6956, 0.9566], ["Dy", 0.8438, 0.8744, 0.9363], ["Dy", 0.1254, 0.7232, 0.8806], ["N", 0.3797, 0.0966, 0.9128], ["O", 0.6107, 0.7945, 0.6252]]}, "structure_after_r2scan": {"lattice_angstrom": [[9.567, 5.524, 0.0], [-9.567, 5.524, 0.0], [0.0, 0.0, 47.807]], "sites_fractional": [["Ga", 0.9986, 0.5, 0.5837], ["Ga", 0.1672, 0.8422, 0.5883], ["Ga", 0.9835, 0.9914, 0.5893], ["Ga", 0.1811, 0.3305, 0.5894], ["Ga", 0.3236, 0.6612, 0.5878], ["Ga", 0.3256, 0.1696, 0.5813], ["Ga", 0.5035, 0.5072, 0.5875], ["Ga", 0.6579, 0.8334, 0.5879], ["Ga", 0.4999, 0.9997, 0.586], ["Ga", 0.6546, 0.3278, 0.588], ["Ga", 0.8385, 0.6666, 0.589], ["Ga", 0.8405, 0.1769, 0.5878], ["N", 0.1638, 0.6731, 0.5736], ["N", 0.3343, 0.0051, 0.5732], ["N", 0.1536, 0.1562, 0.5725], ["N", 0.3354, 0.5023, 0.5736], ["N", 0.4899, 0.8284, 0.5732], ["N", 0.4952, 0.3362, 0.5731], ["N", 0.6735, 0.6723, 0.5744], ["N", 0.8255, 0.0034, 0.5738], ["N", 0.6686, 0.1698, 0.5741], ["N", 0.825, 0.4935, 0.574], ["N", 0.9988, 0.8338, 0.5741], ["N", 0.0121, 0.337, 0.5739], ["Ga", 0.1673, 0.6684, 0.5326], ["Ga", 0.3333, 0.9993, 0.5321], ["Ga", 0.1626, 0.165, 0.5321], ["Ga", 0.3334, 0.5003, 0.533], ["Ga", 0.4988, 0.8319, 0.5328], ["Ga", 0.5008, 0.3352, 0.532], ["Ga", 0.6685, 0.6682, 0.5335], ["Ga", 0.8322, 0.0004, 0.5333], ["Ga", 0.6676, 0.1673, 0.5331], ["Ga", 0.8317, 0.4996, 0.5328], ["Ga", 0.9996, 0.8337, 0.5334], ["Ga", 0.0021, 0.3332, 0.5328], ["N", 0.0, 0.5, 0.5192], ["N", 0.1667, 0.8333, 0.5192], ["N", 0.0, 0.0, 0.5192], ["N", 0.1667, 0.3333, 0.5192], ["N", 0.3333, 0.6667, 0.5192], ["N", 0.3333, 0.1667, 0.5192], ["N", 0.5, 0.5, 0.5192], ["N", 0.6667, 0.8333, 0.5192], ["N", 0.5, 0.0, 0.5192], ["N", 0.6667, 0.3333, 0.5192], ["N", 0.8333, 0.6667, 0.5192], ["N", 0.8333, 0.1667, 0.5192], ["Ga", 0.0, 0.5, 0.4782], ["Ga", 0.1667, 0.8333, 0.4782], ["Ga", 0.0, 0.0, 0.4782], ["Ga", 0.1667, 0.3333, 0.4782], ["Ga", 0.3333, 0.6667, 0.4782], ["Ga", 0.3333, 0.1667, 0.4782], ["Ga", 0.5, 0.5, 0.4782], ["Ga", 0.6667, 0.8333, 0.4782], ["Ga", 0.5, 0.0, 0.4782], ["Ga", 0.6667, 0.3333, 0.4782], ["Ga", 0.8333, 0.6667, 0.4782], ["Ga", 0.8333, 0.1667, 0.4782], ["N", 0.1667, 0.6667, 0.4649], ["N", 0.3333, 1.0, 0.4649], ["N", 0.1667, 0.1667, 0.4649], ["N", 0.3333, 0.5, 0.4649], ["N", 0.5, 0.8333, 0.4649], ["N", 0.5, 0.3333, 0.4649], ["N", 0.6667, 0.6667, 0.4649], ["N", 0.8333, 1.0, 0.4649], ["N", 0.6667, 0.1667, 0.4649], ["N", 0.8333, 0.5, 0.4649], ["N", 0.0, 0.8333, 0.4649], ["N", 1.0, 0.3333, 0.4649], ["Ga", 0.1667, 0.6667, 0.4239], ["Ga", 0.3333, 1.0, 0.4239], ["Ga", 0.1667, 0.1667, 0.4239], ["Ga", 0.3333, 0.5, 0.4239], ["Ga", 0.5, 0.8333, 0.4239], ["Ga", 0.5, 0.3333, 0.4239], ["Ga", 0.6667, 0.6667, 0.4239], ["Ga", 0.8333, 1.0, 0.4239], ["Ga", 0.6667, 0.1667, 0.4239], ["Ga", 0.8333, 0.5, 0.4239], ["Ga", 0.0, 0.8333, 0.4239], ["Ga", 1.0, 0.3333, 0.4239], ["N", 0.0, 0.5, 0.4105], ["N", 0.1667, 0.8333, 0.4105], ["N", 0.0, 0.0, 0.4105], ["N", 0.1667, 0.3333, 0.4105], ["N", 0.3333, 0.6667, 0.4105], ["N", 0.3333, 0.1667, 0.4105], ["N", 0.5, 0.5, 0.4105], ["N", 0.6667, 0.8333, 0.4105], ["N", 0.5, 0.0, 0.4105], ["N", 0.6667, 0.3333, 0.4105], ["N", 0.8333, 0.6667, 0.4105], ["N", 0.8333, 0.1667, 0.4105], ["Ga", 0.0, 0.5, 0.3696], ["Ga", 0.1667, 0.8333, 0.3696], ["Ga", 0.0, 0.0, 0.3696], ["Ga", 0.1667, 0.3333, 0.3696], ["Ga", 0.3333, 0.6667, 0.3696], ["Ga", 0.3333, 0.1667, 0.3696], ["Ga", 0.5, 0.5, 0.3696], ["Ga", 0.6667, 0.8333, 0.3696], ["Ga", 0.5, 0.0, 0.3696], ["Ga", 0.6667, 0.3333, 0.3696], ["Ga", 0.8333, 0.6667, 0.3696], ["Ga", 0.8333, 0.1667, 0.3696], ["N", 0.1667, 0.6667, 0.3562], ["N", 0.3333, 1.0, 0.3562], ["N", 0.1667, 0.1667, 0.3562], ["N", 0.3333, 0.5, 0.3562], ["N", 0.5, 0.8333, 0.3562], ["N", 0.5, 0.3333, 0.3562], ["N", 0.6667, 0.6667, 0.3562], ["N", 0.8333, 1.0, 0.3562], ["N", 0.6667, 0.1667, 0.3562], ["N", 0.8333, 0.5, 0.3562], ["N", 0.0, 0.8333, 0.3562], ["N", 1.0, 0.3333, 0.3562], ["H", 0.3333, 1.0, 0.3349], ["H", 0.1667, 0.1667, 0.3349], ["H", 0.3333, 0.5, 0.3349], ["H", 0.5, 0.8333, 0.3349], ["H", 0.6667, 0.6667, 0.3349], ["H", 0.6667, 0.1667, 0.3349], ["H", 0.8333, 0.5, 0.3349], ["H", 0.0, 0.8333, 0.3349], ["H", 1.0, 0.3333, 0.3349], ["Ga", 0.9974, 0.4916, 0.9985], ["Ga", 0.1703, 0.8345, 0.0003], ["Ga", 0.0042, 0.0021, 0.9978], ["Ga", 0.1679, 0.3317, 0.0077], ["Ga", 0.3326, 0.6637, 0.9954], ["Ga", 0.3357, 0.1666, 0.0018], ["Ga", 0.5049, 0.5033, 0.0065], ["Ga", 0.6702, 0.8399, 0.9996], ["Ga", 0.5014, 0.9968, 0.001], ["Ga", 0.6663, 0.3323, 0.9966], ["Ga", 0.8464, 0.6701, 0.9955], ["Ga", 0.8376, 0.1632, 0.9976], ["N", 0.1661, 0.6631, 0.0115], ["N", 0.3361, 0.9993, 0.0142], ["N", 0.1694, 0.166, 0.0142], ["N", 0.3358, 0.5013, 0.014], ["N", 0.4976, 0.8279, 0.0129], ["N", 0.5027, 0.3349, 0.0138], ["N", 0.6748, 0.6707, 0.0113], ["N", 0.8384, 0.9992, 0.0138], ["N", 0.6666, 0.1664, 0.013], ["N", 0.8342, 0.4991, 0.012], ["N", 0.0052, 0.8363, 0.0129], ["N", 0.0016, 0.331, 0.0147], ["Ga", 0.1663, 0.6658, 0.053], ["Ga", 0.3337, 0.9989, 0.0546], ["Ga", 0.1659, 0.164, 0.0552], ["Ga", 0.334, 0.5023, 0.0555], ["Ga", 0.4994, 0.8324, 0.0537], ["Ga", 0.5014, 0.3323, 0.0548], ["Ga", 0.6711, 0.6699, 0.0539], ["Ga", 0.8346, 0.0009, 0.0539], ["Ga", 0.667, 0.167, 0.0536], ["Ga", 0.8332, 0.5002, 0.0528], ["Ga", 0.0003, 0.8335, 0.0534], ["Ga", 0.9976, 0.3328, 0.0551], ["N", 0.0, 0.5, 0.0677], ["N", 0.1667, 0.8333, 0.0677], ["N", 0.0, 0.0, 0.0677], ["N", 0.1667, 0.3333, 0.0677], ["N", 0.3333, 0.6667, 0.0677], ["N", 0.3333, 0.1667, 0.0677], ["N", 0.5, 0.5, 0.0677], ["N", 0.6667, 0.8333, 0.0677], ["N", 0.5, 0.0, 0.0677], ["N", 0.6667, 0.3333, 0.0677], ["N", 0.8333, 0.6667, 0.0677], ["N", 0.8333, 0.1667, 0.0677], ["Ga", 0.0, 0.5, 0.1087], ["Ga", 0.1667, 0.8333, 0.1087], ["Ga", 0.0, 0.0, 0.1087], ["Ga", 0.1667, 0.3333, 0.1087], ["Ga", 0.3333, 0.6667, 0.1087], ["Ga", 0.3333, 0.1667, 0.1087], ["Ga", 0.5, 0.5, 0.1087], ["Ga", 0.6667, 0.8333, 0.1087], ["Ga", 0.5, 0.0, 0.1087], ["Ga", 0.6667, 0.3333, 0.1087], ["Ga", 0.8333, 0.6667, 0.1087], ["Ga", 0.8333, 0.1667, 0.1087], ["N", 0.1667, 0.6667, 0.122], ["N", 0.3333, 1.0, 0.122], ["N", 0.1667, 0.1667, 0.122], ["N", 0.3333, 0.5, 0.122], ["N", 0.5, 0.8333, 0.122], ["N", 0.5, 0.3333, 0.122], ["N", 0.6667, 0.6667, 0.122], ["N", 0.8333, 1.0, 0.122], ["N", 0.6667, 0.1667, 0.122], ["N", 0.8333, 0.5, 0.122], ["N", 0.0, 0.8333, 0.122], ["N", 1.0, 0.3333, 0.122], ["Ga", 0.1667, 0.6667, 0.163], ["Ga", 0.3333, 1.0, 0.163], ["Ga", 0.1667, 0.1667, 0.163], ["Ga", 0.3333, 0.5, 0.163], ["Ga", 0.5, 0.8333, 0.163], ["Ga", 0.5, 0.3333, 0.163], ["Ga", 0.6667, 0.6667, 0.163], ["Ga", 0.8333, 1.0, 0.163], ["Ga", 0.6667, 0.1667, 0.163], ["Ga", 0.8333, 0.5, 0.163], ["Ga", 0.0, 0.8333, 0.163], ["Ga", 1.0, 0.3333, 0.163], ["N", 0.0, 0.5, 0.1764], ["N", 0.1667, 0.8333, 0.1764], ["N", 0.0, 0.0, 0.1764], ["N", 0.1667, 0.3333, 0.1764], ["N", 0.3333, 0.6667, 0.1764], ["N", 0.3333, 0.1667, 0.1764], ["N", 0.5, 0.5, 0.1764], ["N", 0.6667, 0.8333, 0.1764], ["N", 0.5, 0.0, 0.1764], ["N", 0.6667, 0.3333, 0.1764], ["N", 0.8333, 0.6667, 0.1764], ["N", 0.8333, 0.1667, 0.1764], ["Ga", 0.0, 0.5, 0.2173], ["Ga", 0.1667, 0.8333, 0.2173], ["Ga", 0.0, 0.0, 0.2173], ["Ga", 0.1667, 0.3333, 0.2173], ["Ga", 0.3333, 0.6667, 0.2173], ["Ga", 0.3333, 0.1667, 0.2173], ["Ga", 0.5, 0.5, 0.2173], ["Ga", 0.6667, 0.8333, 0.2173], ["Ga", 0.5, 0.0, 0.2173], ["Ga", 0.6667, 0.3333, 0.2173], ["Ga", 0.8333, 0.6667, 0.2173], ["Ga", 0.8333, 0.1667, 0.2173], ["N", 0.1667, 0.6667, 0.2307], ["N", 0.3333, 1.0, 0.2307], ["N", 0.1667, 0.1667, 0.2307], ["N", 0.3333, 0.5, 0.2307], ["N", 0.5, 0.8333, 0.2307], ["N", 0.5, 0.3333, 0.2307], ["N", 0.6667, 0.6667, 0.2307], ["N", 0.8333, 1.0, 0.2307], ["N", 0.6667, 0.1667, 0.2307], ["N", 0.8333, 0.5, 0.2307], ["N", 0.0, 0.8333, 0.2307], ["N", 1.0, 0.3333, 0.2307], ["H", 0.3333, 1.0, 0.252], ["H", 0.1667, 0.1667, 0.252], ["H", 0.3333, 0.5, 0.252], ["H", 0.5, 0.8333, 0.252], ["H", 0.6667, 0.6667, 0.252], ["H", 0.6667, 0.1667, 0.252], ["H", 0.8333, 0.5, 0.252], ["H", 0.0, 0.8333, 0.252], ["H", 1.0, 0.3333, 0.252], ["O", 0.835, 0.2433, 0.8499], ["O", 0.2596, 0.3328, 0.9239], ["O", 0.6506, 0.7945, 0.7321], ["Dy", 0.8431, 0.9118, 0.7072], ["Al", 0.8115, 0.9042, 0.8165], ["Dy", 0.7069, 0.3299, 0.8723], ["N", 0.9884, 0.8293, 0.7118], ["N", 0.8076, 0.4024, 0.6748], ["Dy", 0.3216, 0.0815, 0.8391], ["O", 0.1502, 0.0959, 0.6727], ["N", 0.7385, 0.7296, 0.801], ["N", 0.3687, 0.6889, 0.8], ["Dy", 0.3657, 0.5214, 0.6532], ["Dy", 0.5825, 0.7767, 0.778], ["N", 0.7645, 0.5236, 0.8417], ["N", 0.9845, 0.9797, 0.7989], ["O", 0.3208, 0.152, 0.723], ["Dy", 0.9482, 0.8014, 0.764], ["Dy", 0.9724, 0.429, 0.8267], ["N", 0.3292, 0.6263, 0.9573], ["O", 0.0992, 0.3409, 0.8088], ["Dy", 0.14, 0.1074, 0.9102], ["O", 0.1756, 0.5491, 0.8561], ["N", 0.8954, 0.5685, 0.858], ["Dy", 0.5594, 0.5379, 0.7307], ["O", 0.4048, 0.7143, 0.681], ["O", 0.0716, 0.6324, 0.9213], ["Al", 0.3524, 0.0204, 0.9487], ["Al", 0.7652, 0.8906, 0.6463], ["Dy", 0.6663, 0.1621, 0.649], ["O", 0.8721, 0.2354, 0.626], ["O", 0.7844, 0.0262, 0.6721], ["O", 0.9782, 0.4658, 0.7301], ["Dy", 0.4621, 0.3142, 0.9299], ["N", 0.6488, 0.3245, 0.9576], ["O", 0.676, 0.8665, 0.9614], ["Dy", 0.6304, 0.1168, 0.8142], ["Dy", 0.3445, 0.8357, 0.6505], ["Dy", 0.0168, 0.4877, 0.6506], ["N", 0.4504, 0.0351, 0.681], ["O", 0.9794, 0.4336, 0.9615], ["O", 0.0145, 0.0223, 0.9603], ["Dy", 0.2515, 0.3475, 0.8441], ["Dy", 0.9846, 0.1539, 0.7793], ["Al", 0.0563, 0.7701, 0.9388], ["N", 0.3649, 0.3065, 0.8122], ["N", 0.5313, 0.1128, 0.8572], ["N", 0.4141, 0.0437, 0.7983], ["O", 0.2007, 0.8653, 0.961], ["Dy", 0.9474, 0.7489, 0.8266], ["N", 0.9371, 0.9664, 0.6277], ["O", 0.3403, 0.1599, 0.964], ["O", 0.606, 0.3051, 0.6264], ["Dy", 0.6781, 0.5062, 0.6514], ["Dy", 0.352, 0.2075, 0.6503], ["O", 0.1163, 0.6854, 0.677], ["O", 0.4792, 0.5578, 0.8507], ["Dy", 0.5309, 0.9255, 0.7121], ["O", 0.3622, 0.819, 0.8844], ["N", 0.6837, 0.1746, 0.7275], ["O", 0.7808, 0.88, 0.8534], ["O", 0.4997, 0.0043, 0.6239], ["Dy", 0.702, 0.1602, 0.9433], ["Dy", 0.3884, 0.6996, 0.8462], ["O", 0.7795, 0.5785, 0.74], ["Dy", 0.2003, 0.2556, 0.7143], ["Dy", 0.5884, 0.503, 0.8125], ["Dy", 0.1543, 0.4747, 0.9343], ["Dy", 0.0364, 0.184, 0.6487], ["O", 0.5079, 0.5508, 0.7726], ["O", 0.4882, 0.9889, 0.9612], ["O", 0.7173, 0.9827, 0.8015], ["O", 0.1759, 0.9369, 0.7595], ["Dy", 0.2697, 0.8241, 0.7817], ["Dy", 0.7616, 0.3709, 0.7563], ["Dy", 0.3408, 0.168, 0.7716], ["O", 0.2741, 0.627, 0.6259], ["O", 0.022, 0.6879, 0.791], ["O", 0.6471, 0.4576, 0.9021], ["Dy", 0.6736, 0.6407, 0.8756], ["N", 0.2388, 0.2981, 0.6254], ["N", 0.111, 0.3876, 0.6771], ["O", 0.8081, 0.3013, 0.909], ["O", 0.6094, 0.0071, 0.9073], ["O", 0.9234, 0.0609, 0.9076], ["O", 0.3195, 0.4825, 0.7299], ["O", 0.0401, 0.865, 0.911], ["O", 0.1618, 0.8602, 0.8448], ["Dy", 0.8891, 0.2655, 0.7064], ["O", 0.1885, 0.8767, 0.6267], ["O", 0.2113, 0.1696, 0.867], ["N", 0.4715, 0.3896, 0.6805], ["O", 0.7764, 0.7647, 0.6686], ["O", 0.8761, 0.6469, 0.6266], ["Dy", 0.9191, 0.5986, 0.7062], ["O", 0.8053, 0.3081, 0.7947], ["Dy", 0.2883, 0.4603, 0.7789], ["Dy", 0.2306, 0.6027, 0.7111], ["Dy", 0.534, 0.2367, 0.7075], ["Dy", 0.5032, 0.7994, 0.9324], ["O", 0.1881, 0.2463, 0.7606], ["Dy", 0.7856, 0.0579, 0.8777], ["Dy", 0.0115, 0.8458, 0.6534], ["O", 0.5278, 0.5272, 0.6253], ["O", 0.9643, 0.129, 0.7258], ["Dy", 0.2218, 0.9304, 0.7156], ["O", 0.6415, 0.7495, 0.9086], ["O", 0.5473, 0.3371, 0.7508], ["N", 0.3308, 0.8106, 0.7347], ["Al", 0.4621, 0.0087, 0.8896], ["Dy", 0.8288, 0.487, 0.9333], ["N", 0.8829, 0.6914, 0.9566], ["Dy", 0.8444, 0.8663, 0.9355], ["Dy", 0.1191, 0.7054, 0.8773], ["N", 0.3883, 0.0913, 0.9132], ["O", 0.6219, 0.8317, 0.6251]]}, "definitions": "The barrier for holes is the channel's valence edge less the insulator's, and that for electrons is the insulator's conduction edge less the channel's. By our own rule, the glass's valence edge passes over one filled level for every 20 anions, which in oxides usually puts it 0.2 to 0.7 eV under the highest, and with nitrogen can put it further. Its conduction edge passes over up to as many empty levels that are spread over fewer than ten atoms.", "run_times": ["r²SCAN and HSE06 on the channel's crystal in our DFT code (4 atoms): 11 s on 16 vCPUs (Intel Xeon).", "melt, quench and vibrations of the glass with PET-MAD, 6 runs (99 atoms): 1,153 to 1,555 s each on 4 vCPUs (AMD EPYC).", "r²SCAN relaxation of the glass in our DFT code, 6 runs (99 atoms): 160 to 822 s each on 16 vCPUs (Intel Xeon).", "levels of the glass in our DFT code, once with HSE06 and twice with dielectric-dependent PBE0, 6 runs (99 atoms): 350 to 639 s each on 16 vCPUs (Intel Xeon).", "melt and quench of the insulator on the channel with PET-MAD, 10 runs (284 atoms): 993 to 1,616 s each on 16 vCPUs (AMD EPYC, Intel Xeon).", "r²SCAN relaxation of the stack in our DFT code, 10 runs (374 atoms): 540 to 2,486 s each on 16 vCPUs (Intel Xeon)."]}